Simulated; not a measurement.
{"step": "N(CH3)2* + HI* → HN(CH3)2* + I*", "face": "Mo(110)", "about": "Part of a network of reactions for the thermal atomic layer deposition of Mo on itself. The slab was cut from the crystal at rev-vdW-DF2's lattice (a = 3.149 Å), and is 6.7 Å thick, with its lowest 50% of atoms held. In rev-vdW-DF2's tests of this slab with Cl, CO and an adatom, a finer k-mesh than the energies' moved an energy of adsorption by up to 0.03 eV (1.5%), a wider cell (where the site was the same) by 0.02 eV (0.8%), and more held layers by 0.02 eV (0.9%), where the percentages are of those energies' mean size. ", "method": "Plane-wave PAW DFT in our DFT code. rev-vdW-DF2 made the structures and vibrations, from starts that learned potentials proposed, and r²SCAN+rVV10, optB88-vdW and RPBE are single points on those structures. optB88-vdW is close kin to rev-vdW-DF2, so their agreement shows little, and RPBE has no dispersion, so it binds large fragments too weakly. A star marks what is adsorbed. Each fragment is alone in its cell on a clean face, where a film that grows is crowded and rough. Energies are electronic, with no zero-point energy unless they say so. The slab is Mo64, with its lowest 32 atoms held, in a cell of 1.12 nm² by 27.5 Å, with a dipole correction. Its k-mesh is 2×2 shifted for structures and 3×3 for energies, which are extrapolated from a Gaussian smearing of 0.2 eV. Each energy had a search for lower electronic states. rev-vdW-DF2's also tested for a magnet, and the other methods have spin only where it found one. Wavenumbers are with the slab held still, so by the reduced mass the stretch of a bond to one of its atoms is too low, by up to about half where that atom is much the lighter. Reactants and products are each at their lowest found, and apart, from runs that aren't among those timed here. Atoms count as bonded within 1.22 times the sum of their covalent radii plus 0.1 Å, and hollows of different stacking aren't told apart.", "search": "The learned potential PET-MAD began 36 scans and 80 guesses with the bonds half made, and refined the lowest. DFT tried 1 of the lowest paths, and a lower one may exist. Moves between sites and conformers are taken to be faster than the step. One calculator jumped between all these structures, which is the likely cause of any warning on its trajectory's energy.", "known_errors": ["Against 15 barriers of small molecules on Ru, Rh, Ir and NiAl, derived from measurements (three are those of functionals that match molecular beams, one of them RPBE), the mean absolute error was 0.41 eV (46% of the mean size) in rev-vdW-DF2, 0.50 (55%) in r²SCAN+rVV10, 0.35 (39%) in optB88-vdW and 0.16 (18%) in RPBE. On average rev-vdW-DF2 put the 7 from the gas 0.56 eV (77%) too low, the 5 splittings on the surface 0.29 eV (31%) too low and the 3 recombinations 0.28 eV (22%) too high. In rev-vdW-DF2, 29 differences between them of over 0.2 eV (0.87 on average) were 58% off, and 86% had the right sign. So rev-vdW-DF2 missed our pass mark (0.2 eV and 25%, with differences under 50% off and 85% right in sign). RPBE met it. Trends between faces are barely tested. No measured case had a halogen, a precursor or a large ligand, or was on Mo or a silicide.", "A random 162 steps were searched again on PET-MAD alone, about three times as hard and from another seed. In rev-vdW-DF2 its top was over 0.1 eV lower (about 14% of a typical barrier) in 24, and that much higher in 11. Only 10 of the lower ones were converged saddles that lead to the products, and those were at most 0.5 eV lower.", "As a test of the program alone, VASP made r²SCAN+rVV10 single points on the same structures for 1099 steps of smaller fragments without spin. Its barriers differed from our DFT code's by a mean 0.004 eV (0.6% of their mean size), and by at most 0.03."], "outcome": "On the lowest proposed path DFT found no saddle, and its start relaxed straight to the products. The top is no stationary point: DFT relaxed it with its reacting coordinates held where PET-MAD's path was highest, and with springs on any other bond within the adsorbate that was about to part. Its distances from the slab were held too, as a first relaxation slid away from that point or was otherwise unsound.", "reaction_energy_eV": {"rev-vdW-DF2": -1.69, "r²SCAN+rVV10": -1.84, "optB88-vdW": -1.72, "RPBE": -1.89, "range": "0.20 eV, 11% of their mean size (0.15 eV without RPBE)", "signs": "agree"}, "in_rev-vdW-DF2": {"apart": {"N(CH3)2*": "N to 2 Mo", "HI*": "I to 2 Mo", "HN(CH3)2*": "N to 1 Mo", "I*": "I to 3 Mo"}, "along_the_path": {"top": {"eV_against_the_top_on_the_structures_mesh": 0.0, "parting_I10–H11_Å": 1.63, "forming_N5–H11_Å": 2.7, "bonded": "I to 2 Mo"}, "after": {"eV_against_the_top_on_the_structures_mesh": -4.79, "parting_I10–H11_Å": 2.7, "forming_N5–H11_Å": 1.03, "bonded": "N to 1 Mo; I to 3 Mo"}}, "at_the_top": {"bonds_to_the_slab_Å": {"I10–Mo(s)": [2.8, 2.83]}, "own_bonds_Å": {"C1–N5": 1.43, "N5–C6": 1.43, "I10–H11": 1.63}, "bader_charge_e": -0.06, "bader_charges_e": {"C1": 0.34, "N5": -0.77, "C6": 0.33, "I10": 0.06}, "work_function_eV": {"clean": 4.84, "with_it": 3.99}, "d_band_centre_of_the_bonded_atoms_when_clean_eV": -0.21, "moment_of_the_cell_μB": 0.94, "largest_move_of_a_slab_atom_Å": 0.08, "wavenumbers_cm-1": "308i 68i 20 30 43 51 58 62 70 110 131 149 177 425 900 908 976 1000 1163 1186 1337 1348 1410 1414 1430 1438 2069 2824 2829 2855 2861 2996 3006", "structure_Å": "C1 0.00 0.00 6.59; H2 0.37 1.03 6.78; H3 0.86 -0.66 6.41; H4 -0.50 -0.32 7.53; N5 -0.91 -0.04 5.49; C6 -2.02 0.85 5.65; H7 -2.63 0.56 6.53; H8 -2.66 0.85 4.76; H9 -1.69 1.90 5.85; I10 0.11 2.13 2.48; H11 0.12 0.61 3.07; Mo(s) -1.29 2.09 0.05; Mo(s) 1.54 2.01 0.05"}}, "run_times": ["a search for a fragment's poses with the learned potential PET-MAD (73 atoms): 129 s on 16 vCPUs (AMD EPYC).", "a search for a step's saddles with the learned potential PET-MAD (75 atoms): 1,450 s on 16 vCPUs (AMD EPYC).", "rev-vdW-DF2 search for a saddle and its ends in our DFT code, with the learned potential PET-MAD choosing the steps, 2 runs (75 atoms): 1,425 to 4,961 s each on 16 vCPUs (AMD EPYC, Intel Xeon).", "rev-vdW-DF2 relaxation of a slab in our DFT code (64 atoms): 29 s on 16 vCPUs (AMD EPYC).", "rev-vdW-DF2 single point on a slab in our DFT code, with a search for lower electronic states, 4 runs (64 to 75 atoms): 26 to 941 s each on 16 vCPUs (AMD EPYC, Intel Xeon).", "r²SCAN+rVV10 single point on a slab in our DFT code, with a search for lower electronic states, 3 runs (64 to 75 atoms): 130 to 711 s each on 16 vCPUs (AMD EPYC, Intel Xeon).", "optB88-vdW single point on a slab in our DFT code, with a search for lower electronic states, 3 runs (64 to 75 atoms): 62 to 549 s each on 16 vCPUs (AMD EPYC, Intel Xeon).", "RPBE single point on a slab in our DFT code, with a search for lower electronic states, 3 runs (64 to 75 atoms): 35 to 241 s each on 16 vCPUs (AMD EPYC).", "rev-vdW-DF2 relaxation of a held top in our DFT code, with the learned potential PET-MAD choosing the steps, 2 runs (75 atoms): 127 to 358 s each on 16 vCPUs (Intel Xeon).", "rev-vdW-DF2 force constants of an adsorbate by finite differences in our DFT code, 4 runs (75 atoms): 944 to 1,920 s each on 16 vCPUs (Intel Xeon)."]}